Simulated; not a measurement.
{"material": "amorphous Zn₅₀Ga₂₇Si₁₇Ge₆ oxide", "nominal_atomic_percent": {"Ga": 11.42, "Ge": 2.54, "O": 57.72, "Si": 7.19, "Zn": 21.14}, "how_its_cells_were_made": "The learned potential PET-MAD-S 1.6 cooled 6 melts of about 98 atoms (starting temperature 2800 to 3300 K) at 61 to 73 K/ps, with its pressure corrected to DFT's, to 45% of their starting temperature, and then to 300 K in a few ps. VASP, in r²SCAN+rVV10 without spin, then relaxed each glass's atoms and volume at 0 K. Springs kept the hot anions from pairing. So fast a quench leaves more disorder than a real glass has, and the composition may really crystallise or unmix.", "cell": "Number 6 of 6. One cell's values scatter about the glass's.", "atoms_in_the_cell": {"Ga": 12, "Ge": 2, "O": 57, "Si": 7, "Zn": 21}, "structure": {"method": "A learned potential's quench, last relaxed in r²SCAN+rVV10 by our DFT code.", "cubic_cell_side_angstrom": 10.624, "positions_angstrom": {"Ga": [[4.44, 6.0, 2.31], [4.65, 3.32, 4.16], [7.28, 10.0, 7.17], [6.41, 8.16, 5.52], [1.96, 7.7, 6.34], [6.97, 9.64, 1.32], [0.41, 4.16, 0.12], [9.92, 5.01, 5.07], [10.6, 7.23, 8.33], [10.32, 6.86, 2.3], [2.54, 5.22, 7.81], [9.18, 4.45, 8.15]], "Ge": [[8.9, 10.57, 9.75], [4.84, 6.25, 9.83]], "O": [[8.13, 1.39, 10.36], [4.11, 0.08, 9.06], [4.35, 5.27, 0.6], [9.27, 3.82, 10.1], [0.42, 3.68, 4.37], [8.37, 4.39, 4.29], [3.62, 7.73, 2.33], [3.0, 2.43, 4.17], [6.53, 6.52, 9.56], [5.78, 8.91, 7.17], [8.81, 1.46, 4.46], [2.86, 9.11, 7.02], [3.62, 2.01, 1.11], [7.62, 7.66, 4.06], [4.3, 5.32, 8.42], [8.75, 2.78, 1.84], [2.65, 5.96, 5.97], [1.18, 0.66, 5.96], [2.07, 8.39, 4.44], [6.52, 0.87, 7.91], [2.18, 9.86, 0.46], [3.73, 10.22, 3.57], [6.17, 5.72, 2.9], [9.19, 6.29, 9.03], [0.74, 2.75, 1.25], [7.45, 4.47, 7.56], [6.2, 6.39, 6.13], [0.34, 8.54, 1.85], [8.09, 10.42, 2.58], [1.62, 1.51, 8.81], [6.38, 7.94, 1.68], [10.0, 5.51, 6.77], [1.42, 4.14, 9.24], [4.71, 7.92, 4.66], [1.74, 6.77, 8.21], [10.21, 2.91, 7.71], [7.13, 10.13, 5.2], [8.55, 6.67, 1.75], [0.18, 8.2, 6.71], [2.13, 3.56, 6.98], [5.25, 3.94, 5.76], [9.69, 9.66, 4.65], [10.36, 6.57, 4.11], [6.71, 3.59, 0.28], [7.95, 9.23, 10.4], [0.38, 5.38, 1.49], [4.08, 1.15, 6.72], [9.05, 10.44, 8.02], [0.76, 0.82, 3.09], [3.74, 4.93, 3.65], [0.15, 8.41, 9.78], [10.33, 0.0, 0.23], [4.78, 2.59, 8.88], [5.34, 10.34, 1.03], [8.09, 8.19, 6.76], [4.04, 7.8, 9.88], [5.82, 2.31, 3.23]], "Si": [[1.13, 2.9, 8.12], [0.69, 9.26, 0.38], [3.56, 8.6, 3.76], [8.36, 10.53, 4.2], [4.94, 1.15, 8.1], [7.19, 6.95, 2.68], [8.13, 2.93, 0.28]], "Zn": [[10.03, 1.2, 1.77], [7.07, 4.76, 5.59], [2.21, 4.18, 5.01], [2.4, 0.24, 7.55], [7.64, 2.75, 3.52], [10.45, 10.1, 6.65], [4.5, 5.96, 5.38], [10.3, 3.87, 2.59], [3.98, 8.99, 0.77], [3.13, 0.7, 5.12], [4.88, 3.18, 0.2], [9.33, 7.76, 5.33], [4.81, 0.92, 2.38], [2.84, 0.97, 10.3], [7.31, 6.67, 7.77], [8.14, 7.11, 10.48], [0.12, 1.76, 4.81], [0.78, 9.59, 3.61], [5.61, 3.89, 7.76], [2.17, 2.08, 2.41], [4.27, 8.84, 8.28]]}}, "density": {"method": "The volume that VASP's r²SCAN+rVV10 gave after the learned potential's quench.", "known_error": "It was 4% from the measured density (root mean square) in 45 oxide glasses and dense films.", "g_per_cm3": 4.8}, "thermal_conductivity": {"method": "Calculated by the harmonic theory of Allen and Feldman, in r²SCAN+rVV10 without spin, by our plane-wave PAW DFT code. That relaxed the cell's atoms again at its volume, to 0.003 eV/Å, and found its force constants by perturbation theory, at 500 eV and Γ. They were interpolated to 4×4×4 wavevectors, with the long-ranged forces of the Born charges. A mode's diffusivity sums its couplings to the others by the heat flux, and we gave that sum's delta function a Gaussian's standard deviation of 1.1 meV, which is four spacings of the lower half of the modes. The modes have Bose–Einstein statistics, and the structure is frozen at every temperature. Anharmonicity, the long free paths of sound waves, any electrons' heat and a film's interfaces are left out.", "known_error": "It usually reads low, and it failed its check on films. For about 55 bulk oxide glasses at room temperature, it gave a median 0.8 of the measured value, and 0.65 to 1.1 for eight in ten. About a quarter of those were measured as diffusivities, which we multiplied by our own heat capacities. For 19 oxide and nitride films the median was 0.8 too, but that range was 0.5 to 1.6, and it predicted the changes between one laboratory's films no better than assuming none. In–Zn and In–Ga–Zn oxides read 0.45 to 0.75, and no oxide of Hf or Zr could be checked. Other temperatures are nearly unchecked, and the cold values can be much lower still, as Si₃N₄'s was at 100 K.", "at_300_k_w_per_m_k": 0.703, "along_x_y_and_z_at_300_k_w_per_m_k": [0.706, 0.673, 0.732], "by_temperature_w_per_m_k": {"100 K": 0.43, "150 K": 0.547, "200 K": 0.621, "250 K": 0.669, "300 K": 0.703, "400 K": 0.746, "500 K": 0.769, "600 K": 0.784}}, "dielectric_response": {"method": "Perturbation theory in r²SCAN+rVV10 by our DFT code, on a shifted 2×2×2 mesh, with the ions' part from the harmonic modes at Γ. One soft mode can dominate that part in a cell.", "known_error": "These weren't themselves checked against measurements. In 356 oxide cells both constants were a median 2% above those of a method in VASP, whose static constant erred by about 25% against measured oxides. That one was 1.6 to 1.8 times too high for five of nine films with much La or Zr, and only 0.4 to 0.6 of the four highest measured constants, those of Nb₂O₅, SrTa₂O₆, LaLuO₃ and a bismuth borate.", "electronic_dielectric_constant": 3.4, "static_dielectric_constant": 9.99, "mean_born_charges_e": {"Ga": 2.88, "Ge": 3.37, "O": -1.9, "Si": 3.2, "Zn": 2.13}}, "run_times": ["r²SCAN+rVV10 relaxation, perturbation theory with a field and Allen–Feldman sums in our DFT code (99 atoms): 520 s on 16 vCPUs (AMD EPYC)."]}